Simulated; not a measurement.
{"formula": "Ca2ThSi8O20", "space_group": "I422", "property": "point defect", "of": {"defect": "F on O's site", "site": ["O", "16k", 0.106, 0.2569, 0.9193]}, "method": {"name": "HSE06 supercell at one k-point, with the atoms held where r²SCAN left them after a search in PBEsol, and corrected for its size", "program": "VASP 6.6.1, with our DFT code for the band gap and the permittivities, and pydefect 0.10.1 for the correction"}, "notes": ["VASP then ran HSE06 on three of the defect's structures and on the perfect cell, with the atoms held. Those are the states that were stable in r²SCAN or might become so, and the hybrid hasn't tested any other charge. The valence-band top is the perfect cell's highest level, moved by r²SCAN's step from its k-point to the true top, and the gap of 6.8 eV is HSE06's by our DFT code. These values leave out spin–orbit coupling, which hardly changes the ground state's gap.", "Only the nearest neighbours are listed, so longer bonds may be left out.", "The remaining notes are on the crystal's structure and ground state.", "The gap in r²SCAN is typically 20 to 30% too narrow, by our tests."], "caution": "Some of these results are doubtful; see the notes after them.", "structure": {"cell": {"a": 7.478, "c": 15.041}, "sites": [["Ca", "4c", 0, 0.5, 0], ["Th", "2a", 0, 0, 0], ["Si", "16k", 0.1674, 0.2479, 0.6474], ["O", "8j", 0.2037, 0.7037, 0.25], ["O", "16k", 0.0485, 0.2463, 0.3733], ["O", "16k", 0.106, 0.2569, 0.9193]], "relaxed_in": "r²SCAN", "starting_structure": "a measured one from the Crystallography Open Database"}, "values": {"host_band_gap_eV": 6.79, "stable_charges": [1, -1], "transition_levels": [{"charges": "+1/-1", "above_valence_band_eV": 5.24, "below_conduction_band_eV": 1.55}]}, "ground_state": {"method": "r²SCAN", "program": "our DFT code", "energy_above_hull_meV_per_atom": 0, "magnetic_order": "none"}, "notes_on_the_results": {"notes": ["Charges from +1 to −1 were calculated, in a supercell of 124 atoms whose images lie 10.6 Å apart. There, at one mean-value k-point, away from Γ, VASP relaxed 13 defect structures with PBEsol, and then, with r²SCAN, the best at each charge that the defect held. A relaxation stops, often at its first step in the second functional, once it is predicted to gain under 4 meV more in the first or 8 meV in the second, and that gain is counted. One that runs out of steps may have up to 50 meV left. The size correction (after Kumagai and Oba) uses a static permittivity of 6.1 to 7.1 by axis. Of three sites it is on the one that is lowest at a charge of +1, by 1.29 and 1.31 eV in PBEsol. Its other charges were started only there, and on another site its levels may differ.", "As the Fermi level rises through the gap, the defect's charge goes from +1 to −1. (+1/−1) lies 5.24 eV above the valence-band top and 1.55 eV below the conduction-band bottom. It takes more than one electron at once (negative U), and there the charge 0 lies 0.52 eV higher.", "Counting from the valence-band top, the study from r²SCAN's energies, in the same gap, has (+1/−1) at 5.18 eV.", "At a charge of +1, it has 1 Si at 1.64 Å and 1 Ca at 2.47 Å, where O had 1 Si at 1.59 Å, 1 Ca at 2.33 Å and 1 Th at 2.41 Å (of which 1 Th is now 2.68 Å away). At a charge of −1, it has 1 Ca at 2.19 Å and 1 Th at 2.27 Å, where O had 1 Si at 1.59 Å, 1 Ca at 2.33 Å and 1 Th at 2.41 Å (of which 1 Si is now 3.09 Å away), and one Si atom has moved 1.3 Å away from the defect's site.", "HSE06 often makes so wide a gap too narrow, by a few tenths of an eV or, in the widest, by over 2 eV, so levels may lie further from one edge or both than is given, and one just inside the true gap may be missed."], "on_the_method": {"known_error": "Twenty donors' levels were 0.13 eV from measured ones on average, but the eight deeper than 0.1 eV were 0.3 off and the worst 1.2."}}, "run_times": {"this_property": ["Our DFT code, r²SCAN single point (31 atoms, 3×3×3 k-mesh): 19 s on 4 vCPUs (AMD EPYC).", "Our DFT code, HSE06 single point (31 atoms, 16 k-points): 49 s on 16 vCPUs (AMD EPYC).", "Our DFT code, r²SCAN single point with band energies (31 atoms, 75 k-points, bands at 4 k-points): 32 s on 4 vCPUs (AMD EPYC).", "Our DFT code, r²SCAN DFPT Γ-point phonons, permittivity and Born charges with their ground state (31 atoms, 3×3×3 k-mesh, further k-points of its own for the field's response): 73 s on 16 vCPUs (AMD EPYC).", "pydefect, finite-size charge corrections, 14 runs: 2 to 4 s each on 4 vCPUs (AMD EPYC), summing to 37 s.", "Its runs, timed or not, include those on the perfect crystal, and the semilocal search for the defect's structures."]}}